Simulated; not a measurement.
{"material": "amorphous Ta₄₈Bi₂₉Ge₁₂La₁₁ oxide", "family": "optical oxide films and glasses", "design": {"base": "Ta", "second": "Bi", "second_percent": 29, "third": "Ge", "third_percent": 12, "fourth": "La", "fourth_percent": 11}, "nominal_atomic_percent": {"Bi": 9.54, "Ge": 3.95, "La": 3.62, "O": 67.11, "Ta": 15.79}, "method": "One cell of this glass, which learned potentials quenched from the melt and DFT then relaxed. One cell's values scatter about the glass's. Springs kept the hot anions from pairing. So fast a quench leaves more disorder than a real glass has, and the composition may really crystallise or unmix. VASP then calculated the cells in r²SCAN+rVV10 at one k-point, without spin. A cell counts as relaxed if no force is over 0.15 eV/Å. A learned potential proposes how the ions follow a strain or a field, and directions in which it slides are pinned. That can leave one cell's modulus a fifth too high. The moduli are Voigt's averages, an upper bound. Neighbours are counted within 1.32 times the cation's usual distance to its three nearest anions, and their means are over the cations. The mean bond length averages each kind of bond's median. The formation energy is from the elements' crystals and molecules, whose runs had their own cutoff and k-meshes, with no correction. ε∞ and the Born charges are plain r²SCAN's. ε∞ and the Born charges are from our DFT code, by perturbation theory on a 3×3×3 mesh, and the ions' part of κ from its r²SCAN+rVV10 forces at one k-point. For the charges and the ions' part, our DFT code first relaxed each cell's atoms and volume again, in r²SCAN+rVV10. ε∞, the other values and any relaxed structure shown are of the cells as VASP had relaxed them. The spectrum is VASP's r²SCAN+U, with a U of 3 eV on La's 4f shell, in Dudarev's form. It is of independent electrons on a 2×2×2 mesh, with the empty bands raised by HSE06's shift from r²SCAN+U's levels. Tauc's line is fitted where α is 30,000 to 200,000 per cm, and no gap is given where it ends well below the cells' lowest transitions. The index is at 633 nm, from our DFT code's ε∞, with that spectrum's dispersion.", "check_against_measurements": {"summary": "Against measurements on dense films and bulk glasses of oxides and oxynitrides, this method's mean error, and its root-mean-square error in a change, were: density 1% low and 5% (45 cases); Young's modulus 18% low and 21% (29 cases); index 1% high and 3% (34 cases); dielectric constant κ 3% low and 37% (76 cases); Tauc gap 13% low and 23% (31 cases, and 1 with no value). Over amorphous materials of all sorts, they were 1% high and 2% for 50 bond lengths, and 1% high and 13% for 53 coordination numbers. No formation energy or thermal conductivity was compared. Those cases had ε∞, the Born charges and the forces from VASP, so the index and κ with our DFT code's haven't been compared with measurements. Those cases had no U on La, so the Tauc gap and the index with it haven't been compared with measurements.", "properties": {"density": {"bar": "met", "least_change_taken_as_resolved": "12%"}, "Young's modulus": {"bar": "missed, with an error in a change of 21% (23% among films), against a bar of 11% and 64% for predicting no change", "least_change_taken_as_resolved": "26%"}, "refractive index": {"bar": "missed, with an error in a change of 4.1% among films, against a bar of 3.5% and 19% for predicting no change", "least_change_taken_as_resolved": "7%"}, "dielectric constant κ": {"bar": "missed, with an error in a change of 37% (45% among films), against a bar of 15% and 90% for predicting no change", "least_change_taken_as_resolved": "57%"}, "Tauc gap": {"bar": "missed, with an error in a change of 23%, against a bar of 9% and 39% for predicting no change", "least_change_taken_as_resolved": "26%"}, "mean bond length": {"bar": "missed, with an error in a change of 2.7% among films, against a bar of 2% and 22% for predicting no change", "least_change_taken_as_resolved": "4%"}, "mean coordination number": {"bar": "missed, with an error in a change of 13% (15% among films), against a bar of 10% and 69% for predicting no change", "least_change_taken_as_resolved": "17%"}}}, "atoms_in_the_cell": {"Bi": 9, "Ge": 4, "La": 3, "O": 66, "Ta": 16}, "density_g_per_cm3": 7.727, "youngs_modulus_gpa": 78.253, "mean_coordination": 5.875, "mean_bond_length_angstrom": 2.116, "formation_energy_ev_per_atom": -2.575, "static_dielectric_constant": 21.957, "refractive_index": 2.165, "tauc_gap_ev": 4.372, "bulk_modulus_gpa": 55.762, "shear_modulus_gpa": 30.903, "electronic_dielectric_constant": 4.483, "hse06_gap_between_levels_at_gamma_ev": 4.438, "failures": [], "structure_from_the_learned_potential": {"cubic_cell_side_angstrom": 11.253, "positions_angstrom": {"Bi": [[0.998, 6.816, 0.121], [3.686, 4.04, 1.331], [3.89, 7.981, 4.013], [0.68, 2.92, 5.48], [9.846, 4.465, 2.746], [5.546, 2.179, 5.573], [10.385, 10.46, 10.971], [5.79, 0.926, 9.694], [8.463, 8.841, 4.285]], "Ge": [[9.161, 7.383, 0.684], [10.947, 0.211, 7.213], [2.532, 10.074, 0.033], [9.936, 5.256, 9.425]], "La": [[8.503, 2.577, 7.821], [3.814, 8.713, 8.641], [4.404, 0.223, 2.555]], "O": [[10.242, 4.279, 5.264], [0.725, 11.137, 8.572], [3.338, 6.046, 8.917], [1.858, 4.258, 6.731], [8.601, 5.868, 3.865], [8.662, 8.394, 2.086], [4.75, 4.81, 7.212], [6.024, 5.655, 10.604], [1.677, 0.088, 3.647], [1.979, 8.637, 10.415], [5.305, 7.988, 10.399], [8.313, 10.245, 0.015], [3.222, 9.682, 1.541], [1.332, 0.094, 0.262], [4.249, 10.01, 4.478], [10.279, 6.179, 1.327], [3.649, 6.341, 1.024], [5.844, 10.157, 8.774], [5.663, 8.334, 2.044], [9.496, 5.102, 7.708], [1.855, 2.141, 9.638], [1.638, 3.956, 0.753], [6.228, 1.339, 3.716], [10.714, 1.976, 6.964], [5.958, 6.574, 4.541], [8.004, 1.845, 5.509], [5.769, 10.846, 0.725], [0.291, 5.872, 9.645], [8.399, 1.477, 1.75], [10.531, 8.303, 11.189], [10.619, 10.627, 1.853], [7.23, 4.7, 5.841], [7.084, 9.777, 6.016], [1.519, 7.121, 6.853], [3.766, 1.168, 4.8], [6.927, 0.866, 7.787], [4.039, 6.959, 6.092], [2.162, 8.979, 5.052], [7.41, 7.744, 0.193], [10.263, 7.13, 5.8], [9.202, 10.874, 4.467], [3.111, 1.818, 1.199], [1.382, 6.511, 3.975], [3.118, 10.447, 7.193], [4.178, 3.778, 10.549], [9.693, 3.582, 9.808], [7.948, 3.41, 3.426], [5.235, 3.833, 4.164], [7.33, 10.445, 2.976], [8.13, 1.548, 10.119], [10.856, 2.023, 0.503], [4.237, 1.623, 8.249], [3.375, 10.844, 9.885], [8.613, 4.113, 0.96], [8.073, 8.655, 8.762], [6.145, 5.523, 2.011], [10.351, 1.576, 3.681], [5.754, 7.685, 7.857], [2.041, 1.349, 6.622], [9.321, 10.981, 7.675], [10.886, 8.978, 4.021], [0.439, 10.829, 5.748], [6.345, 3.173, 8.96], [6.866, 5.652, 8.351], [7.78, 7.096, 6.32], [8.805, 6.402, 10.161]], "Ta": [[11.015, 11.01, 3.598], [1.494, 2.094, 0.186], [2.623, 10.978, 5.367], [7.468, 10.242, 7.699], [6.714, 4.878, 3.723], [0.698, 7.729, 5.087], [8.163, 1.224, 3.735], [9.082, 5.678, 5.922], [6.024, 6.303, 6.497], [9.003, 2.455, 0.242], [5.234, 4.574, 9.197], [5.389, 6.906, 0.821], [2.804, 5.788, 7.156], [7.089, 9.661, 1.278], [6.997, 7.287, 9.442], [2.589, 0.801, 8.359]]}}, "structure_relaxed_by_dft": {"cubic_cell_side_angstrom": 11.201, "positions_angstrom": {"Bi": [[1.01, 6.761, 0.139], [3.679, 4.05, 1.395], [3.906, 7.92, 3.919], [0.668, 2.858, 5.367], [9.81, 4.41, 2.708], [5.542, 2.211, 5.609], [10.368, 10.414, 10.879], [5.74, 0.931, 9.671], [8.438, 8.768, 4.273]], "Ge": [[9.108, 7.333, 0.65], [10.9, 0.182, 7.174], [2.538, 10.048, 0.047], [9.907, 5.23, 9.365]], "La": [[8.468, 2.537, 7.775], [3.739, 8.663, 8.581], [4.39, 0.258, 2.579]], "O": [[10.202, 4.258, 5.194], [0.712, 11.091, 8.564], [3.356, 5.946, 8.89], [1.795, 4.243, 6.675], [8.558, 5.842, 3.826], [8.616, 8.339, 2.067], [4.707, 4.751, 7.132], [5.995, 5.637, 10.538], [1.697, 0.108, 3.651], [1.982, 8.608, 10.378], [5.239, 7.954, 10.321], [8.274, 10.207, 11.177], [3.211, 9.642, 1.564], [1.33, 0.122, 0.26], [4.278, 9.959, 4.46], [10.234, 6.119, 1.291], [3.597, 6.347, 1.033], [5.811, 10.106, 8.767], [5.645, 8.306, 2.034], [9.434, 5.046, 7.659], [1.82, 2.178, 9.597], [1.607, 3.99, 0.791], [6.209, 1.328, 3.739], [10.653, 1.937, 6.881], [5.931, 6.586, 4.469], [7.979, 1.848, 5.512], [5.74, 10.831, 0.728], [0.322, 5.842, 9.561], [8.404, 1.474, 1.767], [10.488, 8.258, 11.115], [10.579, 10.57, 1.843], [7.171, 4.684, 5.791], [7.048, 9.732, 5.955], [1.558, 7.16, 6.918], [3.779, 1.171, 4.83], [6.846, 0.86, 7.722], [4.004, 6.886, 6.018], [2.199, 8.934, 5.016], [7.351, 7.723, 0.166], [10.227, 7.108, 5.82], [9.193, 10.816, 4.481], [3.077, 1.844, 1.254], [1.437, 6.435, 4.067], [3.136, 10.426, 7.19], [4.199, 3.718, 10.567], [9.668, 3.553, 9.78], [7.908, 3.374, 3.423], [5.184, 3.834, 4.124], [7.34, 10.424, 2.967], [8.046, 1.519, 10.087], [10.792, 2.038, 0.539], [4.187, 1.72, 8.194], [3.365, 10.837, 9.834], [8.477, 4.104, 0.953], [8.048, 8.604, 8.684], [6.08, 5.482, 1.97], [10.365, 1.566, 3.72], [5.708, 7.683, 7.776], [1.984, 1.317, 6.576], [9.265, 10.938, 7.663], [10.867, 8.894, 3.985], [0.452, 10.651, 5.755], [6.336, 3.164, 8.906], [6.784, 5.631, 8.28], [7.737, 7.065, 6.263], [8.749, 6.363, 10.098]], "Ta": [[10.999, 10.913, 3.588], [1.473, 2.127, 0.211], [2.646, 10.901, 5.361], [7.416, 10.193, 7.646], [6.684, 4.853, 3.681], [0.736, 7.693, 5.132], [8.139, 1.201, 3.737], [9.04, 5.645, 5.874], [5.963, 6.282, 6.435], [8.937, 2.465, 0.228], [5.181, 4.534, 9.153], [5.348, 6.89, 0.795], [2.787, 5.726, 7.119], [7.076, 9.64, 1.266], [6.934, 7.265, 9.368], [2.563, 0.846, 8.339]]}}, "run_times": ["r²SCAN response to a field in our DFT code, 8 runs (98 to 103 atoms): 41 to 62 s each on one H100.", "r²SCAN+rVV10 relaxation in our DFT code, 4 runs (98 to 103 atoms): 73 to 113 s each on 8 vCPUs (AMD EPYC).", "r²SCAN+rVV10 force constants in our DFT code, along moves proposed by the learned potential PET-MAD-S 1.6, 4 runs (98 to 103 atoms): 175 to 549 s each on 8 vCPUs (AMD EPYC, Intel Xeon)."]}